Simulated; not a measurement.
{"formula": "Cs2Cu2USe4", "space_group": "C2/m", "property": "orbital make-up of the electronic states", "method": {"name": "r²SCAN+rVV10, with Löwdin's projections of the states", "program": "our DFT code", "known_error": "In our tests on 61 crystals, our DFT code and VASP agreed within 0.05 eV on a centre and 1 point on a share nine times in ten, but another choice of orbitals often changes a share by 10 to 60% of itself, and typically moves a centre by 0.1 eV, or by 0.3 for an early metal's d and 0.7 for a metal's p."}, "notes": ["Our DFT code projects the states on free atoms' orbitals, made orthogonal by Löwdin's method, and our own script averages over energy, so counts and shares are approximate.", "A shell's centre is the mean energy of the middle 80% of its filled states, over all its element's atoms, and its marks are the means around their 10% and 90% points. Its count includes its share of the bonds, so a formally empty shell has one too.", "Energies are from the valence-band top, and states are counted down to −12 eV, or −17 for Cs 5p, U 6d and Se 4p. A shell may have gaps between its marks, so its centre is a mean and needn't be a level. Weight in a distant band can pull a mark far out, and the centre too.", "In reality the 5f states of U are much changed by spin–orbit coupling and by correlation, which are left out, so their figures are only a rough guide.", "The shares of the highest filled and the lowest empty state are means over any states that are degenerate with them. Those within 0.3 eV can differ, since a flatter band nearby can outweigh that state.", "The rest of the states lies in shells that aren't named, such as most elements' outer s, or in no orbital, as between the atoms. Most metals' empty p shells aren't projected on, so their neighbours' counts and shares take in part of that weight.", "The empty d shell of Cs isn't projected on, so the other atoms' shares take in part of that weight.", "The d shell of U is wide enough to take in part of the neighbours' states, so its weight in the filled states can be too high.", "These states are calculated without spin–orbit coupling, which would split Cs 5p and Se 4p.", "The remaining notes are on the crystal's structure and ground state.", "A partly filled 5f shell has several states in r²SCAN, and a calculation can end in one that is up to 0.1 eV per atom above the lowest, with another gap and another ranking of the magnetic orders.", "The ground state's moments on uranium are the spins alone, without the orbital moments that spin–orbit coupling brings. The real moments on uranium, and their order, may be quite different, or they may vanish.", "r²SCAN puts the filled 5f levels of uranium too high and the empty ones too low, so the real gap may be much wider than r²SCAN's.", "r²SCAN+rVV10 can choose the wrong magnetic order, or give one to a crystal that really has none."], "structure": {"cell": {"a": 15.009, "b": 4.15, "c": 8.351, "beta": 108.12}, "sites": [["Cs", "4i", 0.1394, 0, 0.5602], ["Cu", "4i", 0.3216, 0, 0.0168], ["U", "2a", 0, 0, 0], ["Se", "4i", 0.1957, 0, 0.1551], ["Se", "4i", 0.4781, 0, 0.2234]], "relaxed_in": "r²SCAN+rVV10", "starting_structure": "a calculated one, made by putting other elements into a structure from the Materials Project or the Crystallography Open Database and relaxing it with the learned potential PET-OMat"}, "values": {"filled_shells": {"Cs 5p": {"electrons_per_atom": 6.0, "centre_eV": -9.5, "lower_mark_eV": -9.9, "upper_mark_eV": -9.1}, "Cu 3d": {"electrons_per_atom": 9.8, "centre_eV": -2.25, "lower_mark_eV": -3.7, "upper_mark_eV": -1.1}, "U 6d": {"electrons_per_atom": 2.4, "centre_eV": null, "lower_mark_eV": null, "upper_mark_eV": -1.5}, "U 5f": {"electrons_per_atom": 3.0, "centre_eV": -0.82, "lower_mark_eV": -2.7, "upper_mark_eV": -0.3}, "Se 4p": {"electrons_per_atom": 4.8, "centre_eV": -3.22, "lower_mark_eV": -4.9, "upper_mark_eV": -1.2}}, "shares_within_0.3_eV_of_the_valence_band_top_percent": {"U 5f": 77, "Se 4p": 14, "Cu 3d": 4, "U 6d": 3, "the rest": 2}, "shares_within_0.3_eV_of_the_conduction_band_bottom_percent": {"U 5f": 76, "Se 4p": 15, "Cu 3d": 4, "U 6d": 1, "the rest": 5}, "shares_of_the_highest_filled_state_percent": {"U 5f": 77, "Se 4p": 18, "Cu 3d": 4, "the rest": 1}, "shares_of_the_lowest_empty_state_percent": {"U 5f": 78, "Se 4p": 12, "Cu 3d": 4, "U 6d": 1, "the rest": 5}}, "ground_state": {"method": "r²SCAN+rVV10", "program": "our DFT code", "energy_above_hull_meV_per_atom": 0, "magnetic_order": "antiferromagnetic"}, "notes_on_the_results": {"notes": ["Part of U 6d lies far down, among the s bands, which pull its lower mark down to −13.3 eV, and can pull its centre too, which comes out at −4.64 eV, so neither is given as a value.", "The highest energy at which Cs 5p holds most of the states is −9.06 eV, and the next band begins 3.45 eV above that."]}, "run_times": {"this_property": ["Our DFT code, r²SCAN+rVV10 single point with density of states (18 atoms, 8×8×8 k-mesh, 14×14×14 k-mesh for the density of states, spin-polarised): 14 min on 16 vCPUs (Intel Xeon)."]}}